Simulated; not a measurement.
{"formula": "YZr3N4", "space_group": "Cmmm", "property": "surface energy and work function", "of": {"face": "(2 0 1)", "termination": "YZr3N4, with YZr3N4 at 2.33 Å beneath it as cut"}, "method": {"name": "r²SCAN on a slab", "program": "dft", "known_error": "In our r²SCAN tests, work functions were 0.2 eV too low on average and up to 0.7 (37 faces of 16 crystals), and five elements' mean surface energies within 21% of measurement; compounds' are untested."}, "notes": ["The surface stress is rough: in our test on one face of a metal, it went from 0.8 to 1.9 N/m with the mesh and the thickness.", "The cut breaks 20.8 Zr–Zr (3.28 to 3.29 Å), 13.9 Y–Zr (3.29 Å), 13.9 Zr–N (2.27 to 2.33 Å), 4.6 Y–N (2.38 Å) and 2.3 Y–Y (3.28 Å) bonds per nm², for the two new faces together.", "The slab is bare and stoichiometric. A learned potential (PET-OMat) chose its cut and starting positions, from which r²SCAN relaxed it. A reconstruction may have been missed, and no other thickness was tried."], "values": {"surface_energy_J_per_m2": 1.46, "work_function_eV": 1.83, "tensile_surface_stress_averaged_over_directions_N_per_m": 3.4, "outer_atoms_move_out_from_slab_middle_A": {"N": 0.01, "Zr": -0.15, "Y": 0.06}}, "structure": {"cell": {"a": 6.589, "b": 9.304, "c": 3.284}, "sites": [["Y", "2a", 0, 0, 0], ["Zr", "2b", 0.5, 0, 0], ["Zr", "4f", 0.25, 0.25, 0.5], ["N", "4h", 0.2618, 0, 0.5], ["N", "4i", 0, 0.2554, 0]], "relaxed_in": "r²SCAN", "starting_structure": "a calculated one from the Alexandria database", "slab": {"atoms": 40, "thickness_A": 11.6, "surface_cell": {"a": 6.58, "b": 6.58, "gamma": 90.0}}}, "ground_state": {"method": "r²SCAN", "program": "dft", "energy_above_hull_meV_per_atom": 22, "magnetic_order": "none"}, "run_times": {"this_property": ["The learned potential PET-OMat, first guess at the structure, which DFT may not use (8 atoms): 11 s on 4 vCPUs (AMD EPYC).", "The learned potential PET-OMat, screening and relaxations of candidate slabs, 3 runs (at most 112 atoms): from 25 s (1 face) to 2.7 min (13 faces) on 16 vCPUs (AMD EPYC), summing to 4.1 min.", "r²SCAN relaxation in a fixed cell, 3 runs (cell with vacuum): from 32 s (24 atoms, 66 k-points, 6 steps) to 75 s (48 atoms, 36 k-points, 7 steps) on 16 vCPUs (AMD EPYC), summing to 2.4 min.", "r²SCAN single point, 6 runs: from 14 s (8 atoms, 2,142 k-points) to 49 s (48 atoms, 81 k-points, cell with vacuum) on 16 vCPUs (AMD EPYC), summing to 2.9 min.", "Together these used 2.5 vCPU-hours.", "These runs were for 3 cuts of its faces together."]}}